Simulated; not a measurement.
{"formula": "ZrCoSi3", "space_group": "Cmmm", "property": "optical response and colour of a metal", "method": {"name": "r²SCAN", "program": "dft", "known_error": "In our tests on 21 metals, its reflectance near 633 nm missed the measured one by 4 percentage points in the median, but by 19 to 28 in copper, TiN and AuAl₂, and in an earlier test by 38 in VN."}, "notes": ["The spectrum is that of independent particles, without local fields or spin–orbit coupling. The free electrons' damping isn't calculated, but taken as 0.1 eV. The transitions between bands are smeared by 0.1 eV, and their lifetimes, which would smooth peaks and dips, are left out.", "A reflectance is a flat surface's at normal incidence, and the colour is that of its mirror reflection in daylight. They and ε are means over polarisations. The film is free-standing and has that mean ε, and the sunlight is AM1.5G. The sphere is far smaller than the wavelength, and a value for a range is a mean over photon energy.", "The lowest plasmon is taken as the first energy at which ε₁ rises through zero with an ε₂ under 2, or under 5 if that zero is sharp. The strongest peak of energy loss can lie far higher. Over 8 eV ε₁ often grazes zero, so the plasmon can be many eV wide, and another zero could have counted. Its energy hasn't been tested against measurement.", "The remaining notes are on the crystal's structure and ground state.", "r²SCAN puts the magnetic metals Cr, Fe and Co too low in energy beside many of their compounds, so one that has been made can seem unstable, most of all where that element is among its competing phases."], "values": {"unscreened_plasma_energy_of_free_electrons_eV": 3.59, "least_unscreened_plasma_energy_over_polarisations_eV": 2.18, "polarisation_of_plasmon_and_onset": "along c", "lowest_plasmon_eV": 19.09, "interband_onset_eV": null, "reflectance_percent": {"450 nm": 46, "550 nm": 49, "633 nm": 50, "650 nm": 49}, "permittivity_at_633_nm": {"ε1": 9.3, "ε2": 20}, "interband_ε2": {"0.5 eV": 45, "0.75 eV": 32, "1 eV": 22, "1.25 eV": 19, "1.5 eV": 16, "2 eV": 19, "3 eV": 17, "5 eV": 14}, "colour_CIELAB": {"L*": 75, "a*": 0, "b*": 2, "C*": 2}, "sunlight_absorbed_by_an_opaque_piece_percent": 48, "daylight_through_a_10_nm_film_percent": 23, "width_of_hyperbolic_range_eV": 0.0, "absorption_of_a_small_sphere_in_water_um2_per_um3": {"400 to 700 nm": 11, "700 to 1350 nm": 5.3}, "mean_interband_ε2_from_800_to_2500_nm": 25}, "structure": {"cell": {"a": 3.836, "b": 20.444, "c": 3.787}, "sites": [["Zr", "4i", 0, 0.1716, 0], ["Co", "4j", 0, 0.3876, 0.5], ["Si", "4i", 0, 0.4421, 0], ["Si", "4j", 0, 0.0581, 0.5], ["Si", "4j", 0, 0.2826, 0.5]], "relaxed_in": "r²SCAN", "starting_structure": "a calculated one, made by putting other elements into a structure from the Materials Project or the Crystallography Open Database and relaxing it with the learned potential PET-OMat"}, "ground_state": {"method": "r²SCAN", "program": "dft", "energy_above_hull_meV_per_atom": 17, "magnetic_order": "none"}, "notes_on_the_results": {"notes": ["The free electrons' plasma energy is 3.59 eV (4.0 along a, 2.2 along b and 4.3 along c). The plasmon is given for light polarised along c, where the crystal conducts best. That polarisation's ε₁ first rises through zero at 1.27 eV, but with an ε₂ of 16 that is too damped to count as a plasmon. The lowest zero that is sharp, or has little loss, is the plasmon at 19.09 eV.", "For light polarised along c, the ε₂ of the transitions between bands is already over 1 at 0.3 eV, the lowest energy that is looked at, so no onset is given. A clear window, in which it stays under 1 just above the plasmon, is looked for only where the plasmon lies under 5 eV.", "At 633 nm, depending on the polarisation, it reflects 50% along a, 48% along b and 51% along c, a contrast of 3 points.", "The absorption of a small sphere of it in water has no strong, clear peak between 0.5 and 5 eV, but rises to 35 μm² per μm³ by 5 eV. The sphere's plasmon needs ε₁ near −3.5 and a small ε₂.", "From 0.40 eV to 1.46 eV, ε₁ is negative for one polarisation and positive for another, and that is the widest of several such stretches. But to count as hyperbolic it has to be larger in size than ε₂ in both, and no such range is 0.05 eV wide. Within that stretch it comes nearest at 0.76 eV, where ε is −15 + 46i along a, 11 + 17i along b and −23 + 40i along c."]}, "run_times": {"this_property": ["r²SCAN single point with independent-particle optics (10 atoms, 480 k-points, 108 bands, k·p interpolation between the k-points): 1.9 min on 4 vCPUs (AMD EPYC)."]}}